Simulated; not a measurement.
{"formula": "ScAuAl2", "space_group": "P4/mmm", "property": "optical response and colour of a metal", "method": {"name": "r²SCAN", "program": "dft", "known_error": "In our tests on 21 metals, its reflectance near 633 nm missed the measured one by 4 percentage points in the median, but by 19 to 28 in copper, TiN and AuAl₂, and in an earlier test by 38 in VN."}, "notes": ["The spectrum is that of independent particles, without local fields or spin–orbit coupling. The free electrons' damping isn't calculated, but taken as 0.1 eV. The transitions between bands are smeared by 0.1 eV, and their lifetimes, which would smooth peaks and dips, are left out.", "A reflectance is a flat surface's at normal incidence, and the colour is that of its mirror reflection in daylight. They and ε are means over polarisations. The film is free-standing and has that mean ε, and the sunlight is AM1.5G. The sphere is far smaller than the wavelength, and a value for a range is a mean over photon energy.", "r²SCAN puts the filled d bands of Au too high, so any transitions from them begin too low, in a true metal by some tenths of an eV.", "The lowest plasmon is taken as the first energy at which ε₁ rises through zero with an ε₂ under 2, or under 5 if that zero is sharp. The strongest peak of energy loss can lie far higher. Over 8 eV ε₁ often grazes zero, so the plasmon can be many eV wide, and another zero could have counted. Its energy hasn't been tested against measurement."], "values": {"unscreened_plasma_energy_of_free_electrons_eV": 5.81, "polarisation_of_plasmon_and_onset": "none, as they are those of the mean ε", "lowest_plasmon_eV": 15.5, "interband_onset_eV": null, "reflectance_percent": {"450 nm": 52, "550 nm": 52, "633 nm": 59, "650 nm": 59}, "permittivity_at_633_nm": {"ε1": -6.0, "ε2": 18}, "interband_ε2": {"0.5 eV": 20, "0.75 eV": 25, "1 eV": 37, "1.25 eV": 26, "1.5 eV": 23, "2 eV": 17, "3 eV": 12, "5 eV": 10}, "plasmonic_quality_−ε1/ε2_at_633_nm": 0.33, "colour_CIELAB": {"L*": 78, "a*": 3, "b*": 1, "C*": 3}, "sunlight_absorbed_by_an_opaque_piece_percent": 39, "daylight_through_a_10_nm_film_percent": 27, "width_of_hyperbolic_range_eV": 0.0, "absorption_of_a_small_sphere_in_water_um2_per_um3": {"400 to 700 nm": 17, "700 to 1350 nm": 5.4}, "mean_interband_ε2_from_800_to_2500_nm": 27}, "structure": {"cell": {"a": 4.108, "c": 4.079}, "sites": [["Sc", "1a", 0, 0, 0], ["Au", "1c", 0.5, 0.5, 0], ["Al", "2e", 0, 0.5, 0.5]], "relaxed_in": "r²SCAN", "starting_structure": "a calculated one from the Alexandria database"}, "ground_state": {"method": "r²SCAN", "program": "dft", "energy_above_hull_meV_per_atom": 81, "magnetic_order": "none"}, "notes_on_the_results": {"notes": ["The free electrons' plasma energy is 5.81 eV (5.8 across c and 5.9 along c). The mean ε₁ first rises through zero at 3.53 eV, but with an ε₂ of 10 that is too damped to count as a plasmon. The lowest zero that is sharp, or has little loss, is the plasmon at 15.50 eV.", "Up to 8 eV, the mean ε₂ of the transitions between bands has a local peak of 38 at 1.0 eV. It is already over 1 at 0.3 eV, the lowest energy that is looked at, so no onset is given. A clear window, in which it stays under 1 just above the plasmon, is looked for only where the plasmon lies under 5 eV.", "At 633 nm, by axis, ε is −7.5 + 21i across c and −2.9 + 13i along c. Depending on the polarisation, it reflects 62% across c and 52% along c, a contrast of 11 points by the unrounded values.", "The absorption of a small sphere of it in water has no strong, clear peak between 0.5 and 5 eV, but rises to 54 μm² per μm³ by 5 eV. The sphere's plasmon needs ε₁ near −3.5 and a small ε₂.", "From 2.15 eV to 3.93 eV, ε₁ is negative for one polarisation and positive for another, and that is the widest of several such stretches. But to count as hyperbolic it has to be larger in size than ε₂ in both, and no such range is 0.05 eV wide. Within that stretch it comes nearest at 2.40 eV, where ε is −5.1 + 18i across c and 3.4 + 12i along c.", "The remaining notes are on the crystal's structure and ground state.", "Another structure of this formula, one from Alexandria in space group Cmcm, lies 76 meV per atom below the crystal."]}, "run_times": {"this_property": ["r²SCAN single point with independent-particle optics (4 atoms, 864 k-points, 47 bands, k·p interpolation between the k-points): 38 s on 4 vCPUs (Intel Xeon)."]}}